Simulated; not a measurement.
{"series": "CH3CH(CH)CH3* → CH3CH(C)CH3* + H*, on the clean faces of conductors", "what_changes": "the face", "about": "These values are gathered from the members' own records, and the series may have further members that aren't given here. A pair of members is compared in the methods that have both. The methods disagree on it if two put it in opposite orders, each by more than any stated margin, and it's otherwise too close to tell if one is within that margin. Signs are counted likewise. A percentage is null where the mean size is within the margin. Agreement between methods doesn't show that they're right.", "quantities": [{"quantity": "the reaction's energy, in eV", "methods_and_checks": ["Plane-wave PAW DFT. rev-vdW-DF2 made the structures and vibrations, from starts that learned potentials proposed, and r²SCAN+rVV10, optB88-vdW and RPBE are single points on those structures. optB88-vdW is close kin to rev-vdW-DF2, so their agreement shows little, and RPBE has no dispersion, so it binds large fragments too weakly. A star marks what is adsorbed. Each fragment is alone in its cell on a clean face, where a film that grows is crowded and rough. Energies are electronic, with no zero-point energy unless they say so. Against 9 binding energies of H, O and small molecules on Ru, Rh and Ir, derived from measurements, the mean absolute error was 0.33 eV (29% of the mean size) in rev-vdW-DF2, 0.49 (43%) in r²SCAN+rVV10, 0.33 (29%) in optB88-vdW and 0.29 (25%) in RPBE. In rev-vdW-DF2, all of them were too strong. RPBE's error is mostly that of NH₃ and two alkanes, which it binds too weakly or not at all. In rev-vdW-DF2, 7 differences between them of over 0.2 eV (0.61 on average) were 25% off, and 100% had the right sign. So rev-vdW-DF2 missed our pass mark (0.2 eV and 25%, with differences under 50% off and 85% right in sign). Trends between faces are barely tested. No measured case had a halogen, a precursor or a large ligand, or was on Mo or a compound."], "members": [{"member": "CoAl(110)", "rev-vdW-DF2": -0.76, "r²SCAN+rVV10": -0.76, "optB88-vdW": -0.77, "RPBE": -0.73}, {"member": "NiAl(110)", "rev-vdW-DF2": -0.33, "r²SCAN+rVV10": -0.41, "optB88-vdW": -0.29, "RPBE": -0.24}, {"member": "γ-TiAl(110)", "rev-vdW-DF2": -0.43, "r²SCAN+rVV10": -0.46, "optB88-vdW": -0.44, "RPBE": -0.31}], "agreement": {"margin": 0.05, "all methods but RPBE": {"on_each_member's_sign": {"agree": 3, "disagree": 0}, "on_each_pair's_order": {"agree": 2, "disagree": 0, "too_close_to_tell": 1}}, "all methods": {"on_each_member's_sign": {"agree": 3, "disagree": 0}, "on_each_pair's_order": {"agree": 2, "disagree": 0, "too_close_to_tell": 1}}, "r²SCAN+rVV10 against rev-vdW-DF2": {"on_each_member's_sign": {"agree": 3, "disagree": 0}, "on_each_pair's_order": {"agree": 2, "disagree": 0, "too_close_to_tell": 1}, "mean_difference": -0.0367, "mean_absolute_difference_as_percent_of_the_mean_size": 7.2, "mean_absolute_difference_in_changes_between_members_as_percent_of_their_mean_size": 18.6}, "optB88-vdW against rev-vdW-DF2": {"on_each_member's_sign": {"agree": 3, "disagree": 0}, "on_each_pair's_order": {"agree": 3, "disagree": 0}, "mean_difference": 0.00667, "mean_absolute_difference_as_percent_of_the_mean_size": 3.9, "mean_absolute_difference_in_changes_between_members_as_percent_of_their_mean_size": 11.6}, "RPBE against rev-vdW-DF2": {"on_each_member's_sign": {"agree": 3, "disagree": 0}, "on_each_pair's_order": {"agree": 3, "disagree": 0}, "mean_difference": 0.08, "mean_absolute_difference_as_percent_of_the_mean_size": 15.8, "mean_absolute_difference_in_changes_between_members_as_percent_of_their_mean_size": 20.9}}}, {"quantity": "the barrier, as the rise from the reactants to the highest of them, the top and the products, in eV", "methods_and_checks": ["Plane-wave PAW DFT. rev-vdW-DF2 made the structures and vibrations, from starts that learned potentials proposed, and r²SCAN+rVV10, optB88-vdW and RPBE are single points on those structures. optB88-vdW is close kin to rev-vdW-DF2, so their agreement shows little, and RPBE has no dispersion, so it binds large fragments too weakly. A star marks what is adsorbed. Each fragment is alone in its cell on a clean face, where a film that grows is crowded and rough. Energies are electronic, with no zero-point energy unless they say so. Against 15 barriers of small molecules on Ru, Rh, Ir and NiAl, derived from measurements (three are those of functionals that match molecular beams, one of them RPBE), the mean absolute error was 0.41 eV (46% of the mean size) in rev-vdW-DF2, 0.50 (55%) in r²SCAN+rVV10, 0.35 (39%) in optB88-vdW and 0.16 (18%) in RPBE. On average rev-vdW-DF2 put the 7 from the gas 0.56 eV (77%) too low, the 5 splittings on the surface 0.29 eV (31%) too low and the 3 recombinations 0.28 eV (22%) too high. In rev-vdW-DF2, 29 differences between them of over 0.2 eV (0.87 on average) were 58% off, and 86% had the right sign. So rev-vdW-DF2 missed our pass mark (0.2 eV and 25%, with differences under 50% off and 85% right in sign). RPBE met it. Trends between faces are barely tested. No measured case had a halogen, a precursor or a large ligand, or was on Mo or a silicide."], "members": [{"member": "CoAl(110)", "rev-vdW-DF2": 0.01, "r²SCAN+rVV10": 0.01, "optB88-vdW": 0.01, "RPBE": 0.02}, {"member": "NiAl(110)", "rev-vdW-DF2": 0.32, "r²SCAN+rVV10": 0.3, "optB88-vdW": 0.38, "RPBE": 0.4}, {"member": "γ-TiAl(110)", "rev-vdW-DF2": 0.39, "r²SCAN+rVV10": 0.41, "optB88-vdW": 0.41, "RPBE": 0.47}], "agreement": {"margin": 0.05, "all methods but RPBE": {"on_each_member's_sign": {"agree": 2, "disagree": 0, "too_close_to_tell": 1}, "on_each_pair's_order": {"agree": 2, "disagree": 0, "too_close_to_tell": 1}}, "all methods": {"on_each_member's_sign": {"agree": 2, "disagree": 0, "too_close_to_tell": 1}, "on_each_pair's_order": {"agree": 2, "disagree": 0, "too_close_to_tell": 1}}, "r²SCAN+rVV10 against rev-vdW-DF2": {"on_each_member's_sign": {"agree": 2, "disagree": 0, "too_close_to_tell": 1}, "on_each_pair's_order": {"agree": 3, "disagree": 0}, "mean_difference": 0.0, "mean_absolute_difference_as_percent_of_the_mean_size": 5.6, "mean_absolute_difference_in_changes_between_members_as_percent_of_their_mean_size": 10.5}, "optB88-vdW against rev-vdW-DF2": {"on_each_member's_sign": {"agree": 2, "disagree": 0, "too_close_to_tell": 1}, "on_each_pair's_order": {"agree": 2, "disagree": 0, "too_close_to_tell": 1}, "mean_difference": 0.0267, "mean_absolute_difference_as_percent_of_the_mean_size": 11.1, "mean_absolute_difference_in_changes_between_members_as_percent_of_their_mean_size": 15.8}, "RPBE against rev-vdW-DF2": {"on_each_member's_sign": {"agree": 2, "disagree": 0, "too_close_to_tell": 1}, "on_each_pair's_order": {"agree": 3, "disagree": 0}, "mean_difference": 0.0567, "mean_absolute_difference_as_percent_of_the_mean_size": 23.6, "mean_absolute_difference_in_changes_between_members_as_percent_of_their_mean_size": 18.4}}}]}